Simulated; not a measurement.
{"material": "amorphous Si₇₂Al₁₉B₉ oxynitride with 65% N", "family": "silicate glasses and oxynitrides", "design": {"base": "Si", "second": "Al", "second_percent": 19, "third": "B", "third_percent": 9, "fourth": null, "fourth_percent": 0, "nitrogen": 65}, "nominal_atomic_percent": {"Al": 7.9, "B": 3.74, "N": 37.96, "O": 20.44, "Si": 29.95}, "method": "One cell of this glass, which learned potentials quenched from the melt and DFT then relaxed. One cell's values scatter about the glass's. Springs kept the hot anions from pairing. So fast a quench leaves more disorder than a real glass has, and the composition may really crystallise or unmix. VASP then calculated the cells in r²SCAN+rVV10 at one k-point, without spin. A cell counts as relaxed if no force is over 0.15 eV/Å. A learned potential proposes how the ions follow a strain or a field, and directions in which it slides are pinned. That can leave one cell's modulus a fifth too high. The moduli are Voigt's averages, an upper bound. Neighbours are counted within 1.32 times the cation's usual distance to its three nearest anions, and their means are over the cations. The mean bond length averages each kind of bond's median. The formation energy is from the elements' crystals and molecules, whose runs had their own cutoff and k-meshes, with no correction. The electrons' responses are plain r²SCAN's. The spectrum is of independent electrons on a finer mesh, with the empty bands raised by HSE06's shift. Tauc's line is fitted where α is 30,000 to 200,000 per cm, and no gap is given where it ends well below the cells' lowest transitions. The index is at 633 nm, from ε∞ in a finite field, with that spectrum's dispersion.", "check_against_measurements": {"summary": "Against measurements on dense films and bulk glasses of oxides and oxynitrides, this method's mean error, and its root-mean-square error in a change, were: density 1% low and 5% (45 cases); Young's modulus 18% low and 21% (29 cases); index 1% high and 3% (34 cases); dielectric constant κ 3% low and 37% (76 cases); Tauc gap 13% low and 23% (31 cases, and 1 with no value). Over amorphous materials of all sorts, they were 1% high and 2% for 50 bond lengths, and 1% high and 13% for 53 coordination numbers. No formation energy or thermal conductivity was compared.", "properties": {"density": {"bar": "met", "least_change_taken_as_resolved": "12%"}, "Young's modulus": {"bar": "missed, with an error in a change of 21% (23% among films), against a bar of 11% and 64% for predicting no change", "least_change_taken_as_resolved": "26%"}, "refractive index": {"bar": "missed, with an error in a change of 4.1% among films, against a bar of 3.5% and 19% for predicting no change", "least_change_taken_as_resolved": "7%"}, "dielectric constant κ": {"bar": "missed, with an error in a change of 37% (45% among films), against a bar of 15% and 90% for predicting no change", "least_change_taken_as_resolved": "57%"}, "Tauc gap": {"bar": "missed, with an error in a change of 23%, against a bar of 9% and 39% for predicting no change", "least_change_taken_as_resolved": "26%"}, "mean bond length": {"bar": "missed, with an error in a change of 2.7% among films, against a bar of 2% and 22% for predicting no change", "least_change_taken_as_resolved": "4%"}, "mean coordination number": {"bar": "missed, with an error in a change of 13% (15% among films), against a bar of 10% and 69% for predicting no change", "least_change_taken_as_resolved": "17%"}}}, "caution": "Some of these results are doubtful; see the notes after them.", "atoms_in_the_cell": {"Al": 8, "B": 3, "N": 39, "O": 20, "Si": 31}, "density_g_per_cm3": 2.838, "youngs_modulus_gpa": 179.125, "mean_coordination": 3.929, "mean_bond_length_angstrom": 1.721, "formation_energy_ev_per_atom": -1.651, "static_dielectric_constant": 7.251, "refractive_index": 1.859, "tauc_gap_ev": 4.911, "bulk_modulus_gpa": 121.907, "shear_modulus_gpa": 71.358, "electronic_dielectric_constant": 3.377, "hse06_gap_between_levels_at_gamma_ev": 4.109, "failures": [], "structure_from_the_learned_potential": {"cubic_cell_side_angstrom": 10.519, "positions_angstrom": {"Al": [[0.668, 10.09, 9.445], [4.161, 6.457, 8.699], [6.734, 5.355, 8.051], [4.783, 9.365, 7.157], [3.72, 1.306, 9.481], [2.476, 8.585, 3.739], [9.694, 4.237, 4.552], [3.041, 1.249, 3.683]], "B": [[8.222, 2.264, 10.283], [3.77, 6.079, 3.749], [9.258, 2.029, 6.516]], "N": [[2.135, 2.556, 4.64], [5.717, 6.013, 9.412], [0.023, 8.387, 9.875], [1.821, 4.494, 1.13], [5.418, 6.931, 1.423], [5.765, 2.963, 2.76], [9.615, 5.912, 5.467], [8.594, 5.556, 8.177], [1.448, 1.579, 7.328], [7.041, 5.141, 1.481], [6.099, 3.668, 7.972], [6.499, 4.706, 4.286], [2.306, 2.603, 10.085], [9.502, 0.909, 3.378], [3.651, 4.651, 3.709], [5.934, 1.404, 6.906], [7.203, 9.801, 3.03], [6.839, 6.432, 6.47], [1.842, 5.143, 6.071], [3.822, 8.089, 8.189], [2.885, 6.857, 2.741], [8.287, 7.7, 1.304], [0.465, 3.915, 8.399], [5.828, 9.464, 5.541], [7.393, 1.483, 9.385], [0.944, 5.102, 3.76], [9.106, 8.088, 7.277], [8.778, 3.651, 3.064], [8.559, 2.868, 7.392], [3.186, 2.153, 2.106], [9.858, 9.585, 1.593], [4.33, 8.933, 3.166], [0.596, 9.461, 7.562], [5.04, 10.208, 9.009], [5.041, 1.463, 0.291], [10.074, 2.684, 5.53], [0.457, 1.87, 1.789], [6.806, 7.342, 3.715], [2.868, 5.205, 8.88]], "O": [[0.124, 1.212, 9.548], [9.055, 9.425, 5.013], [3.298, 10.111, 6.577], [8.3, 1.886, 1.093], [7.316, 1.155, 4.796], [0.808, 6.599, 7.88], [4.448, 4.205, 0.545], [0.427, 6.868, 1.641], [3.743, 2.353, 8.082], [1.759, 10.166, 3.007], [4.597, 1.087, 4.452], [7.071, 9.895, 0.39], [2.507, 10.313, 9.523], [8.841, 3.438, 9.926], [4.569, 6.636, 4.711], [1.359, 7.741, 4.849], [1.124, 0.263, 5.346], [9.178, 0.646, 6.794], [3.487, 8.464, 0.456], [4.547, 3.439, 5.699]], "Si": [[8.28, 0.046, 4.114], [7.073, 2.265, 7.905], [1.789, 10.475, 6.833], [1.811, 2.706, 1.298], [4.717, 2.533, 1.507], [5.074, 3.769, 4.187], [5.866, 0.662, 5.39], [8.036, 9.403, 1.593], [7.145, 4.058, 2.798], [3.757, 9.139, 9.501], [2.874, 4.272, 10.272], [1.487, 5.778, 2.228], [4.93, 2.8, 7.142], [0.753, 6.253, 5.16], [1.524, 5.142, 7.783], [6.247, 6.27, 4.912], [4.115, 7.874, 1.841], [1.046, 2.332, 8.802], [9.346, 2.248, 2.312], [6.202, 0.457, 10.07], [0.257, 0.223, 2.471], [9.974, 7.968, 0.918], [5.943, 8.88, 3.902], [7.045, 6.816, 2.068], [5.668, 5.509, 0.462], [2.26, 4.217, 4.636], [1.011, 1.911, 5.678], [9.256, 4.048, 8.439], [8.559, 6.517, 6.731], [10.514, 7.923, 8.253], [9.555, 9.592, 6.551]]}}, "structure_relaxed_by_dft": {"cubic_cell_side_angstrom": 10.512, "positions_angstrom": {"Al": [[0.667, 10.081, 9.443], [4.166, 6.453, 8.676], [6.741, 5.364, 8.061], [4.779, 9.35, 7.133], [3.725, 1.297, 9.469], [2.482, 8.584, 3.75], [9.686, 4.235, 4.567], [3.032, 1.237, 3.679]], "B": [[8.215, 2.258, 10.277], [3.772, 6.077, 3.745], [9.243, 2.035, 6.512]], "N": [[2.13, 2.55, 4.626], [5.718, 6.027, 9.409], [0.024, 8.38, 9.869], [1.829, 4.494, 1.127], [5.4, 6.912, 1.434], [5.765, 2.965, 2.76], [9.604, 5.914, 5.469], [8.597, 5.566, 8.182], [1.453, 1.566, 7.321], [7.037, 5.13, 1.479], [6.095, 3.68, 7.973], [6.495, 4.703, 4.289], [2.309, 2.594, 10.077], [9.49, 0.905, 3.364], [3.645, 4.652, 3.698], [5.93, 1.414, 6.905], [7.2, 9.797, 3.025], [6.826, 6.429, 6.476], [1.852, 5.137, 6.071], [3.814, 8.079, 8.161], [2.874, 6.853, 2.737], [8.279, 7.694, 1.3], [0.469, 3.913, 8.391], [5.831, 9.461, 5.536], [7.388, 1.48, 9.379], [0.942, 5.108, 3.762], [9.087, 8.094, 7.273], [8.784, 3.658, 3.068], [8.554, 2.882, 7.386], [3.189, 2.14, 2.104], [9.856, 9.567, 1.602], [4.327, 8.924, 3.161], [0.591, 9.453, 7.558], [5.029, 10.202, 8.991], [5.042, 1.454, 0.289], [10.063, 2.676, 5.524], [0.462, 1.879, 1.794], [6.803, 7.334, 3.711], [2.872, 5.202, 8.871]], "O": [[0.116, 1.209, 9.541], [9.052, 9.42, 5.01], [3.286, 10.072, 6.529], [8.286, 1.891, 1.099], [7.309, 1.161, 4.792], [0.803, 6.602, 7.852], [4.453, 4.199, 0.535], [0.425, 6.855, 1.628], [3.739, 2.348, 8.075], [1.772, 10.172, 3.006], [4.593, 1.097, 4.448], [7.067, 9.877, 0.382], [2.504, 10.303, 9.516], [8.823, 3.442, 9.92], [4.566, 6.62, 4.728], [1.374, 7.738, 4.863], [1.102, 0.259, 5.336], [9.143, 0.646, 6.808], [3.469, 8.434, 0.439], [4.54, 3.46, 5.708]], "Si": [[8.274, 0.05, 4.112], [7.073, 2.275, 7.902], [1.783, 10.455, 6.817], [1.82, 2.704, 1.298], [4.723, 2.503, 1.521], [5.069, 3.771, 4.185], [5.859, 0.67, 5.389], [8.034, 9.4, 1.591], [7.147, 4.053, 2.803], [3.751, 9.121, 9.48], [2.877, 4.264, 10.261], [1.486, 5.774, 2.227], [4.928, 2.811, 7.143], [0.755, 6.252, 5.171], [1.528, 5.142, 7.778], [6.244, 6.268, 4.912], [4.103, 7.866, 1.837], [1.049, 2.325, 8.793], [9.341, 2.254, 2.314], [6.198, 0.448, 10.056], [0.261, 0.232, 2.467], [9.963, 7.958, 0.917], [5.94, 8.878, 3.893], [7.036, 6.806, 2.068], [5.668, 5.5, 0.464], [2.26, 4.212, 4.63], [1.012, 1.912, 5.673], [9.254, 4.053, 8.438], [8.548, 6.522, 6.73], [10.494, 7.916, 8.248], [9.537, 9.596, 6.551]]}}, "notes_on_the_results": {"known_limit": "Over the 6 cells of amorphous Si₇₂Al₁₉B₉ oxynitride with 65% N, 2 of the 23 B atoms have only two neighbours. The learned potential's fast quench often leaves such atoms, so boron's coordination here, and the properties that depend on it, needn't be a real glass's."}, "run_times": ["melt and quench on the learned potential PET-MAD-S 1.6 (with VASP's single points, to correct its pressure), 6 runs (101 to 103 atoms): 5,197 to 7,774 s each on 4 vCPUs (AMD EPYC).", "r²SCAN+rVV10 relaxation in VASP, 6 runs (101 to 103 atoms): 205 to 493 s each on 16 vCPUs (AMD EPYC, Intel Xeon).", "r²SCAN response to a field in VASP, 4 runs (101 atoms): 364 to 799 s each on 16 vCPUs (AMD EPYC, Intel Xeon).", "r²SCAN+rVV10 force constants in VASP, 4 runs (101 atoms): 361 to 747 s each on 16 vCPUs (AMD EPYC, Intel Xeon).", "r²SCAN+rVV10 elastic constants in VASP, 6 runs (101 to 103 atoms): 484 to 792 s each on 16 vCPUs (AMD EPYC, Intel Xeon).", "HSE06 levels in VASP, 4 runs (101 atoms): 72 to 131 s each on 16 vCPUs (AMD EPYC, Intel Xeon).", "r²SCAN optical spectrum in VASP, 4 runs (101 atoms): 429 to 591 s each on 16 vCPUs (AMD EPYC, Intel Xeon)."]}